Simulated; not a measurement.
{"material": "amorphous SiO₂/largely crystalline HfO₂ with an oxide layer of 75% V and 25% Zr", "family": "dipole layers between amorphous silica and largely crystalline hafnia", "design": {"dopant": "Zr", "codopant": "V", "share": 75}, "added_cations_1e14_per_cm2": {"V": 5.44, "Zr": 1.81}, "method": "Learned potentials made this structure. NEP89 quenched the two films, and PET-MAD relaxed them, and then, with every mass set to 25 u, melted the middle of the stack at 5000 K, held it at 3200 K for 4.5 ps, cooled it to 1400 K in 9 ps and then to 100 K, and relaxed it. r²SCAN at 500 eV (PAW, Γ point, dipole correction) then relaxed it for up to 12 steps, towards 0.12 eV/Å. Atoms tagged 0 stayed where the potentials put them, and those tagged 2 moved as one body. The undoped stacks' and crystalline oxides' values were calculated beforehand in the DFT code, with the same PAW files. A threshold shift is the vacuum step of a blank, which is the same stack with a layer of HfO₂, less this stack's.", "check_against_measurements": "This method missed its check: for six elements, differences between mean shifts were 0.32 V off, where 0.25 was allowed and predicting no change gives 0.44. That supports a large change's direction, and not its size. The other quantities are unchecked. No measured shift was compared for V. No measured shift was compared for Zr.", "limits": "There is no silicon channel, gate metal or fixed charge, and the layer was put at the interface by hand. The potentials have no explicit long-range electrostatics. PET-MAD's energies favour large dipoles more than r²SCAN's do, so it probably exaggerates differences between layers. The slab's free faces can set its gap. The melt's height is fixed by an assumed volume for each oxide, which the added thickness mostly repeats.", "note": "This is one small glass. Its step scatters from glass to glass by 0.6 to 1.2 V, depending on the layer, so only the mean of many is a prediction. A state's shares are as the DFT code divides it among the atoms, and another division would give other shares.", "zero_of_the_shifts": "The blank only adds HfO₂ to HfO₂, which should shift nothing, yet its vacuum step lies 0.26 ± 0.05 V from that of the stack with no layer, for an unknown cause. So the zero of these shifts is unsure by about that much, and those from the blank were mostly more negative than the measured ones. This layer's mean shift is negative from the blank and positive from the stack with no layer, so the calculation doesn't show which way it moves a threshold.", "threshold_shift_of_all_cells_V": {"mean": -0.141, "standard_error": 0.065, "cells": 125, "mean_from_the_stack_with_no_layer": 0.126}, "r2SCAN": {"vacuum_step_hafnia_less_silica_eV": -1.392, "slab_gap_eV": 2.081, "highest_filled_state_shares": {"O": 0.95, "Si": 0.0, "Hf": 0.04, "Zr": 0.0, "V": 0.0}, "lowest_empty_state_shares": {"O": 0.26, "Si": 0.03, "Hf": 0.0, "Zr": 0.0, "V": 0.71}, "threshold_shift_V": -0.535, "largest_force_left_eV_per_angstrom": 0.077, "dopants": {"V": {"effective_coordination_number": 3.81, "oxygen_bond_angstrom": 1.715, "share_of_its_oxygens_on_Si": 0.52, "share_of_its_oxygens_on_Hf": 0.22}, "Zr": {"effective_coordination_number": 5.24, "oxygen_bond_angstrom": 2.075, "share_of_its_oxygens_on_Si": 0.2, "share_of_its_oxygens_on_Hf": 0.7}}, "Si_O_Si_bridges": 41, "oxygens_on_one_Si": 14, "O_O_bonds": 0}, "structure_from_the_learned_potentials": {"cell_angstrom": [10.5, 10.5, 30.0], "elements": "O O O O Si O O Si Si Si O O Si O O O O Si Si O O O O O Si Si O Si O O O O O Si Si Si O Si Si Si Si O O O O O O Si O O O O O O O O O O Si Si Si O O Si O O Si O O O Si O O O O O Hf O O Hf O O O O Hf O O O O O O O Hf O Hf O Hf O O Hf O O Hf Hf Hf Hf O Hf Hf O O Hf O O Hf O O O O O O Hf Hf O Hf O O O O O Hf Hf Hf O O Hf O Hf O O Hf O O O O O Zr O O O O V V O O V O V O Zr V O O O O O O V O O O", "tags": "101101000001100010010001011001010111111110001101100101011110111010010001211112222122122111112211122211121112211212122121211121121212222212211222111111111111111111111111111", "positions_angstrom": [[2.319, 6.533, 10.485], [8.428, 9.501, 7.56], [10.477, 1.631, 11.411], [3.576, 3.474, 14.252], [6.46, 1.243, 6.084], [8.049, 7.324, 12.098], [7.334, 5.438, 5.801], [0.918, 10.482, 6.598], [5.293, 10.36, 8.329], [8.407, 6.592, 6.259], [3.147, 2.494, 6.167], [0.904, 6.239, 12.783], [7.699, 8.789, 11.419], [2.041, 4.934, 6.137], [6.105, 4.55, 8.051], [6.341, 0.931, 7.676], [5.12, 10.231, 9.926], [0.314, 2.493, 8.411], [7.405, 8.448, 8.256], [1.708, 9.794, 10.68], [0.814, 1.424, 7.321], [8.409, 8.034, 5.429], [5.873, 8.886, 7.867], [4.7, 5.516, 9.897], [0.693, 5.272, 7.005], [4.911, 9.344, 11.284], [7.76, 2.222, 11.075], [3.574, 0.929, 6.212], [9.287, 2.164, 8.804], [5.444, 3.015, 10.099], [3.861, 0.274, 7.688], [4.464, 7.788, 11.098], [2.281, 0.068, 5.7], [0.67, 9.407, 9.436], [1.534, 7.156, 13.913], [0.084, 5.108, 12.054], [7.181, 5.684, 14.066], [0.891, 6.518, 9.76], [1.38, 2.555, 11.235], [7.781, 5.777, 12.545], [2.241, 9.775, 12.256], [7.872, 6.982, 7.752], [10.147, 10.115, 5.65], [5.003, 0.852, 5.414], [3.812, 10.126, 12.157], [0.153, 7.943, 9.853], [0.218, 3.897, 7.67], [6.536, 3.252, 11.314], [2.916, 2.397, 11.73], [9.927, 5.966, 6.234], [1.153, 6.205, 8.233], [6.306, 9.277, 12.077], [7.592, 0.254, 5.424], [2.189, 8.367, 13.058], [3.555, 4.084, 8.178], [6.976, 4.832, 11.475], [3.815, 5.289, 12.267], [5.614, 2.978, 12.645], [0.815, 0.89, 14.579], [6.264, 4.364, 6.419], [3.832, 6.309, 10.967], [1.399, 2.641, 9.628], [10.412, 5.452, 10.48], [4.898, 4.13, 9.091], [0.936, 3.769, 12.182], [6.743, 2.852, 5.969], [3.355, 4.049, 6.552], [1.507, 0.384, 13.183], [0.94, 9.397, 7.802], [4.732, 4.597, 5.864], [8.635, 9.6, 5.951], [7.526, 8.47, 9.85], [4.466, 9.665, 22.77], [0.515, 4.418, 20.27], [8.299, 9.655, 19.031], [8.137, 2.966, 18.604], [9.888, 4.582, 18.48], [7.235, 0.918, 24.53], [1.938, 9.663, 22.564], [0.695, 2.665, 24.153], [7.235, 7.921, 24.542], [8.479, 6.096, 18.991], [7.235, 4.414, 24.536], [4.792, 4.419, 24.579], [4.198, 0.751, 19.112], [4.792, 7.913, 24.581], [4.471, 2.667, 22.765], [8.322, 7.879, 20.891], [8.373, 1.067, 20.782], [8.275, 4.373, 20.966], [3.053, 4.598, 20.896], [1.764, 7.988, 16.961], [5.94, 2.666, 24.159], [9.714, 9.664, 22.773], [4.246, 4.55, 19.221], [3.023, 6.302, 18.87], [7.019, 2.746, 20.523], [4.793, 0.918, 24.581], [7.186, 6.174, 22.581], [5.939, 9.665, 24.162], [9.521, 8.22, 17.088], [3.072, 7.848, 20.946], [9.633, 0.782, 19.059], [0.69, 6.166, 24.155], [1.56, 2.638, 20.487], [1.653, 9.657, 20.465], [0.508, 0.919, 20.67], [3.352, 7.915, 23.05], [5.935, 6.166, 24.162], [0.478, 6.335, 18.607], [3.419, 4.353, 17.226], [8.599, 7.917, 23.064], [5.514, 2.758, 18.646], [7.185, 9.667, 22.577], [7.041, 6.11, 20.443], [4.469, 6.167, 22.762], [10.048, 4.419, 24.584], [2.408, 6.338, 14.986], [1.988, 7.918, 24.528], [5.825, 1.029, 20.504], [9.715, 6.169, 22.769], [1.636, 6.202, 20.443], [6.905, 9.722, 20.441], [3.048, 0.848, 20.883], [3.355, 4.416, 23.047], [0.461, 2.429, 18.582], [3.053, 9.536, 19.047], [1.942, 2.668, 22.564], [5.839, 7.935, 20.797], [1.989, 4.412, 24.521], [4.428, 7.938, 19.402], [3.357, 0.916, 23.048], [8.603, 4.418, 23.062], [10.048, 0.917, 24.582], [9.718, 2.669, 22.77], [0.694, 9.663, 24.154], [0.512, 7.892, 20.666], [8.606, 0.917, 23.059], [1.988, 0.913, 24.518], [5.77, 4.359, 20.608], [9.544, 7.941, 19.177], [1.939, 6.172, 22.568], [10.046, 7.914, 24.586], [7.191, 2.671, 22.575], [7.765, 10.192, 15.13], [8.607, 10.157, 11.501], [2.076, 5.898, 16.941], [3.492, 1.173, 17.292], [0.319, 9.682, 18.874], [8.868, 5.127, 16.483], [1.508, 2.14, 15.289], [7.725, 4.623, 15.407], [3.929, 3.549, 12.729], [3.052, 2.741, 19.194], [9.981, 10.468, 9.504], [0.404, 8.628, 16.237], [8.084, 3.043, 15.029], [8.448, 1.066, 15.503], [6.697, 1.544, 16.567], [2.203, 2.627, 17.091], [9.124, 1.131, 10.508], [5.529, 6.217, 18.942], [0.243, 7.748, 14.747], [0.89, 10.212, 15.708], [9.164, 4.96, 12.756], [5.512, 9.605, 18.89], [0.79, 4.402, 16.996], [6.732, 2.898, 17.458], [9.248, 0.937, 16.998], [6.362, 4.334, 16.539], [9.751, 1.163, 14.276]]}, "structure_after_r2SCAN": {"cell_angstrom": [10.5, 10.5, 30.0], "elements": "O O O O Si O O Si Si Si O O Si O O O O Si Si O O O O O Si Si O Si O O O O O Si Si Si O Si Si Si Si O O O O O O Si O O O O O O O O O O Si Si Si O O Si O O Si O O O Si O O O O O Hf O O Hf O O O O Hf O O O O O O O Hf O Hf O Hf O O Hf O O Hf Hf Hf Hf O Hf Hf O O Hf O O Hf O O O O O O Hf Hf O Hf O O O O O Hf Hf Hf O O Hf O Hf O O Hf O O O O O Zr O O O O V V O O V O V O Zr V O O O O O O V O O O", "tags": "101101000001100010010001011001010111111110001101100101011110111010010001211112222122122111112211122211121112211212122121211121121212222212211222111111111111111111111111111", "positions_angstrom": [[2.258, 6.44, 10.522], [8.428, 9.501, 7.56], [10.443, 1.706, 11.377], [3.559, 3.482, 14.266], [6.46, 1.243, 6.084], [8.033, 7.362, 12.038], [7.334, 5.438, 5.801], [0.918, 10.482, 6.598], [5.293, 10.36, 8.329], [8.407, 6.592, 6.259], [3.147, 2.494, 6.167], [0.636, 6.409, 12.738], [7.66, 8.84, 11.403], [2.041, 4.934, 6.137], [6.105, 4.55, 8.051], [6.341, 0.931, 7.676], [5.099, 10.24, 9.924], [0.314, 2.493, 8.411], [7.405, 8.448, 8.256], [1.702, 9.919, 10.628], [0.814, 1.424, 7.321], [8.409, 8.034, 5.429], [5.873, 8.886, 7.867], [4.666, 5.5, 9.921], [0.693, 5.272, 7.005], [4.85, 9.36, 11.28], [7.738, 2.258, 11.057], [3.574, 0.929, 6.212], [9.287, 2.164, 8.804], [5.418, 2.982, 10.066], [3.861, 0.274, 7.688], [4.365, 7.816, 11.072], [2.281, 0.068, 5.7], [0.663, 9.444, 9.427], [1.243, 7.388, 13.829], [-0.054, 5.18, 12.029], [6.886, 5.789, 13.854], [0.854, 6.518, 9.758], [1.328, 2.654, 11.23], [7.681, 5.824, 12.419], [2.181, 9.908, 12.216], [7.872, 6.982, 7.752], [10.147, 10.115, 5.65], [5.003, 0.852, 5.414], [3.771, 10.178, 12.154], [0.192, 7.977, 9.874], [0.218, 3.897, 7.67], [6.503, 3.274, 11.27], [2.862, 2.5, 11.741], [9.927, 5.966, 6.234], [1.153, 6.205, 8.233], [6.247, 9.26, 12.062], [7.592, 0.254, 5.424], [2.034, 8.489, 12.962], [3.555, 4.084, 8.178], [6.937, 4.862, 11.328], [3.796, 5.347, 12.321], [5.59, 3.05, 12.614], [0.593, 1.087, 14.437], [6.264, 4.364, 6.419], [3.788, 6.308, 10.977], [1.389, 2.693, 9.622], [10.299, 5.494, 10.442], [4.898, 4.13, 9.091], [0.87, 3.885, 12.154], [6.743, 2.852, 5.969], [3.355, 4.049, 6.552], [1.436, 0.516, 13.149], [0.94, 9.397, 7.802], [4.732, 4.597, 5.864], [8.635, 9.6, 5.951], [7.513, 8.508, 9.839], [3.782, 9.958, 22.599], [-0.124, 4.706, 20.118], [7.682, 9.928, 18.823], [7.535, 3.158, 18.44], [9.305, 4.83, 18.309], [6.55, 1.211, 24.359], [1.253, 9.956, 22.393], [0.01, 2.958, 23.981], [6.55, 8.214, 24.371], [7.876, 6.369, 18.805], [6.55, 4.707, 24.365], [4.107, 4.712, 24.408], [3.582, 1.031, 18.965], [4.107, 8.206, 24.41], [3.786, 2.96, 22.594], [7.671, 8.173, 20.689], [7.712, 1.326, 20.606], [7.627, 4.657, 20.786], [2.396, 4.869, 20.742], [1.29, 8.247, 16.892], [5.255, 2.958, 23.988], [9.029, 9.957, 22.602], [3.64, 4.813, 19.102], [2.421, 6.555, 18.749], [6.383, 3.022, 20.349], [4.108, 1.21, 24.41], [6.502, 6.467, 22.41], [5.254, 9.958, 23.991], [9.056, 8.508, 16.85], [2.412, 8.136, 20.774], [8.996, 1.068, 18.853], [0.005, 6.458, 23.984], [0.912, 2.908, 20.319], [1.002, 9.948, 20.286], [-0.158, 1.197, 20.478], [2.667, 8.208, 22.879], [5.25, 6.459, 23.991], [-0.124, 6.596, 18.421], [2.866, 4.608, 17.089], [7.914, 8.21, 22.892], [4.899, 3.06, 18.507], [6.5, 9.96, 22.406], [6.42, 6.395, 20.263], [3.784, 6.46, 22.591], [9.363, 4.712, 24.412], [2.05, 6.57, 14.944], [1.304, 8.211, 24.357], [5.177, 1.309, 20.344], [9.03, 6.462, 22.598], [0.992, 6.484, 20.284], [6.286, 10.002, 20.254], [2.376, 1.149, 20.719], [2.67, 4.709, 22.876], [-0.177, 2.733, 18.424], [2.431, 9.831, 18.899], [1.257, 2.961, 22.393], [5.189, 8.224, 20.642], [1.304, 4.705, 24.35], [3.802, 8.221, 19.25], [2.672, 1.208, 22.876], [7.918, 4.71, 22.891], [9.364, 1.21, 24.41], [9.033, 2.962, 22.598], [0.009, 9.956, 23.983], [-0.146, 8.178, 20.461], [7.921, 1.21, 22.888], [1.304, 1.206, 24.347], [5.13, 4.641, 20.478], [8.923, 8.218, 18.959], [1.254, 6.465, 22.397], [9.361, 8.206, 24.415], [6.506, 2.964, 22.404], [7.216, 10.62, 14.742], [8.556, 10.207, 11.492], [1.529, 6.152, 16.844], [2.951, 1.467, 17.13], [-0.291, 9.979, 18.66], [8.298, 5.2, 16.344], [1.13, 2.463, 15.044], [7.216, 4.702, 15.207], [3.901, 3.606, 12.745], [2.419, 3.015, 19.037], [9.951, 10.474, 9.506], [0.003, 8.953, 16.121], [7.634, 3.125, 14.777], [8.144, 1.325, 15.156], [6.094, 1.662, 16.563], [1.656, 2.906, 16.932], [9.098, 1.171, 10.473], [4.92, 6.491, 18.786], [-0.031, 8.119, 14.58], [0.612, 10.541, 15.69], [9.025, 4.974, 12.736], [4.894, 9.88, 18.727], [0.239, 4.661, 16.834], [6.118, 3.066, 17.298], [8.747, 1.183, 16.747], [5.786, 4.408, 16.18], [9.52, 1.205, 14.036]]}, "run_times": ["melt and quench of 2 cells with the learned potential PET-MAD, 64 runs (171 atoms): 2,370 to 6,006 s each on 4 vCPUs (AMD EPYC, Intel Xeon).", "r²SCAN relaxation, 128 runs (171 atoms): 114 to 1,258 s each on 16 vCPUs (AMD EPYC, Intel Xeon).", "HSE06 single point, 3 runs (171 atoms): 1,173 to 1,382 s each on 16 vCPUs (Intel Xeon)."]}